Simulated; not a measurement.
{"material": "amorphous SiO₂/largely crystalline HfO₂ with an oxide layer of 50% Ga and 50% Yb", "family": "dipole layers between amorphous silica and largely crystalline hafnia", "design": {"dopant": "Ga", "codopant": "Yb", "share": 50}, "added_cations_1e14_per_cm2": {"Ga": 3.63, "Yb": 3.63}, "method": "Learned potentials made this structure. NEP89 quenched the two films, and PET-MAD relaxed them, and then, with every mass set to 25 u, melted the middle of the stack at 5000 K, held it at 3200 K for 4.5 ps, cooled it to 1400 K in 9 ps and then to 100 K, and relaxed it. r²SCAN in VASP at 420 eV (PAW, Γ point, dipole correction) then relaxed it for up to 12 steps, towards 0.12 eV/Å. Atoms tagged 0 stayed where the potentials put them, and those tagged 2 moved as one body. A threshold shift is the vacuum step of a blank, which is the same stack with a layer of HfO₂, less this stack's. The learned potential is poor for open 4f shells, so it melted Lu in place of Yb, and only the DFT relaxation tells the two apart. There Yb is trivalent, with its 4f electrons held in the core, so their levels are left out of the gap. Our DFT code has no PAW file of Eu, Gd or Yb with 4f in the core, so VASP calculated these cells. The undoped ones are our DFT code's.", "check_against_measurements": "This method missed its check: for six elements, differences between mean shifts were 0.32 V off, where 0.25 was allowed and predicting no change gives 0.44. That supports a large change's direction, and not its size. The other quantities are unchecked. No measured shift was compared for Ga. No measured shift was compared for Yb.", "limits": "There is no silicon channel, gate metal or fixed charge, and the layer was put at the interface by hand. The potentials have no explicit long-range electrostatics. PET-MAD's energies favour large dipoles more than r²SCAN's do, so it probably exaggerates differences between layers. The slab's free faces can set its gap. The melt's height is fixed by an assumed volume for each oxide, which the added thickness mostly repeats.", "note": "This is one small glass. Its step scatters from glass to glass by 0.6 to 1.2 V, depending on the layer, so only the mean of many is a prediction. A state's shares are of its weight inside VASP's PAW spheres, and another division would give other shares.", "zero_of_the_shifts": "The blank only adds HfO₂ to HfO₂, which should shift nothing, yet its vacuum step lies 0.26 ± 0.05 V from that of the stack with no layer, for an unknown cause. So the zero of these shifts is unsure by about that much, and those from the blank were mostly more negative than the measured ones.", "threshold_shift_of_all_cells_V": {"mean": 0.029, "standard_error": 0.077, "cells": 128, "mean_from_the_stack_with_no_layer": 0.294}, "r2SCAN": {"vacuum_step_hafnia_less_silica_eV": -2.584, "slab_gap_eV": 3.791, "highest_filled_state_shares": {"O": 0.96, "Si": 0.01, "Hf": 0.0, "Ga": 0.0, "Yb": 0.03}, "lowest_empty_state_shares": {"O": 0.15, "Si": 0.0, "Hf": 0.85, "Ga": 0.0, "Yb": 0.0}, "threshold_shift_V": 0.924, "largest_force_left_eV_per_angstrom": 0.686, "dopants": {"Ga": {"effective_coordination_number": 4.22, "oxygen_bond_angstrom": 1.889, "share_of_its_oxygens_on_Si": 0.64, "share_of_its_oxygens_on_Hf": 0.29}, "Yb": {"effective_coordination_number": 5.13, "oxygen_bond_angstrom": 2.176, "share_of_its_oxygens_on_Si": 0.65, "share_of_its_oxygens_on_Hf": 0.39}}, "Si_O_Si_bridges": 39, "oxygens_on_one_Si": 18, "O_O_bonds": 0}, "structure_from_the_learned_potentials": {"cell_angstrom": [10.5, 10.5, 29.0], "elements": "O O O O O O Si O O O O Si O Si O O O O O O Si Si O O O Si O O Si Si O O Si O O O Si Si O O O Si O Si O Si O O O O O Si Si Si O O Si Si O Si O Si O Si O O O Si O O O Si O Hf Hf O O Hf O Hf Hf O O Hf O O Hf O O O O O Hf Hf Hf O O O O O O Hf O Hf O O O Hf O Hf O Hf Hf Hf O O Hf O O O O O O Hf O O O O O O O O Hf O O O Hf Hf O O Hf Hf O O Ga Yb Yb O Yb Ga O O O O Ga O O O Yb O O O O Ga", "tags": "01110010100100101010101110010100001011001011010001100111001001001101110112221122112222222111111122212222122211122111112121111222112112212122211111111111111111111111", "positions_angstrom": [[5.513, 0.102, 5.61], [9.664, 0.813, 9.953], [9.27, 8.637, 11.777], [6.058, 7.201, 10.605], [1.048, 9.253, 6.374], [4.401, 6.578, 8.499], [4.311, 3.404, 9.745], [0.268, 1.223, 5.569], [4.386, 1.904, 10.452], [9.171, 1.807, 7.556], [7.974, 6.078, 5.441], [1.314, 2.558, 12.943], [6.774, 4.021, 6.42], [9.333, 6.546, 8.183], [8.824, 3.553, 12.24], [2.059, 8.61, 8.688], [7.913, 6.391, 12.129], [5.366, 3.629, 8.501], [9.332, 6.708, 9.812], [2.837, 3.448, 9.061], [5.032, 7.731, 9.47], [8.251, 4.642, 6.22], [2.475, 5.884, 12.71], [2.311, 2.518, 16.106], [0.777, 3.912, 13.668], [6.03, 10.327, 8.625], [4.247, 4.987, 6.457], [6.401, 0.31, 10.13], [10.263, 1.562, 8.708], [2.351, 8.85, 10.248], [8.074, 7.434, 7.628], [4.642, 2.486, 6.202], [9.298, 1.867, 5.935], [9.106, 3.44, 5.498], [8.27, 0.849, 12.62], [2.879, 0.58, 6.11], [5.561, 1.182, 11.242], [1.385, 6.165, 11.534], [4.71, 0.629, 8.084], [7.489, 8.835, 5.514], [3.356, 5.085, 14.978], [4.408, 0.924, 6.494], [1.548, 7.66, 11.058], [2.513, 6.282, 14.286], [7.22, 0.104, 7.571], [3.324, 1.868, 15.002], [5.75, 8.758, 8.387], [9.016, 5.047, 7.609], [2.831, 7.26, 6.553], [1.565, 2.804, 11.357], [1.816, 10.168, 10.899], [1.318, 0.357, 6.49], [1.547, 7.996, 7.28], [1.498, 3.58, 9.95], [10.344, 6.145, 12.217], [1.373, 5.162, 10.314], [7.268, 7.373, 6.195], [4.265, 6.544, 6.877], [5.319, 0.18, 12.488], [5.257, 3.793, 6.888], [1.049, 0.831, 8.027], [6.376, 6.956, 12.195], [5.643, 7.14, 6.234], [7.098, 10.354, 5.959], [4.404, 4.392, 10.992], [3.95, 8.55, 10.372], [0.276, 7.023, 7.563], [7.819, 2.432, 12.756], [7.499, 2.838, 14.323], [0.247, 3.081, 9.112], [8.124, 0.929, 5.297], [9.168, 7.105, 11.385], [0.853, 4.822, 17.686], [0.507, 1.895, 23.272], [0.508, 7.15, 23.27], [5.76, 3.048, 23.694], [0.264, 7.317, 18.245], [2.502, 3.39, 17.836], [9.262, 8.3, 23.695], [9.259, 9.735, 22.166], [2.196, 8.692, 18.502], [6.604, 10.46, 14.868], [2.253, 8.298, 23.696], [7.508, 7.151, 23.275], [7.507, 0.646, 21.686], [4.007, 0.646, 21.684], [2.258, 4.484, 22.173], [5.758, 8.299, 23.703], [9.258, 5.857, 23.644], [4.252, 2.197, 17.924], [5.518, 8.127, 16.366], [3.32, 7.119, 17.719], [4.55, 6.304, 16.191], [10.34, 6.217, 16.359], [7.662, 0.804, 19.606], [5.978, 1.987, 19.661], [7.511, 3.372, 21.879], [4.008, 5.897, 21.688], [0.511, 5.888, 21.691], [9.287, 5.192, 20.001], [0.509, 3.363, 21.881], [4.007, 7.148, 23.275], [5.755, 0.608, 23.64], [2.257, 9.733, 22.165], [2.214, 7.25, 19.954], [0.508, 8.612, 21.872], [2.261, 5.855, 23.645], [5.76, 4.488, 22.169], [7.86, 7.691, 18.708], [4.037, 0.812, 19.474], [9.13, 1.987, 19.306], [5.758, 9.736, 22.171], [9.262, 4.486, 22.172], [7.424, 5.957, 19.547], [5.758, 9.971, 19.989], [9.219, 9.861, 19.993], [5.814, 3.434, 18.308], [0.599, 9.876, 17.943], [2.256, 3.045, 23.702], [3.485, 0.288, 15.123], [4.008, 3.371, 21.884], [3.997, 9.755, 18.137], [6.051, 5.21, 15.694], [3.88, 6.072, 19.527], [5.718, 4.718, 20.007], [9.257, 0.605, 23.639], [4.009, 8.619, 21.886], [0.507, 0.639, 21.687], [6.982, 2.605, 16.816], [5.553, 7.174, 19.359], [7.507, 5.898, 21.691], [4.168, 4.764, 17.845], [5.94, 8.806, 18.237], [9.258, 3.047, 23.698], [5.756, 5.857, 23.643], [2.334, 10.005, 20.046], [7.508, 1.902, 23.268], [0.66, 5.812, 19.557], [7.507, 8.62, 21.884], [2.257, 0.603, 23.637], [4.007, 1.898, 23.269], [9.269, 8.906, 17.926], [2.324, 4.637, 19.929], [3.491, 7.522, 14.703], [9.673, 4.66, 13.392], [10.384, 10.473, 11.644], [4.542, 4.123, 13.042], [5.472, 5.956, 13.019], [0.403, 0.88, 19.558], [7.055, 10.062, 13.051], [9.264, 7.847, 16.263], [9.097, 5.01, 15.213], [7.536, 10.122, 17.883], [0.477, 1.251, 13.204], [6.39, 1.692, 15.322], [2.873, 2.451, 13.509], [4.82, 2.567, 14.926], [6.39, 8.359, 13.082], [4.757, 9.274, 14.566], [7.414, 4.821, 17.922], [2.176, 1.994, 19.203], [6.358, 2.486, 11.973], [1.066, 6.578, 14.928], [7.544, 4.251, 15.953]]}, "structure_after_r2SCAN": {"cell_angstrom": [10.5, 10.5, 29.0], "elements": "O O O O O O Si O O O O Si O Si O O O O O O Si Si O O O Si O O Si Si O O Si O O O Si Si O O O Si O Si O Si O O O O O Si Si Si O O Si Si O Si O Si O Si O O O Si O O O Si O Hf Hf O O Hf O Hf Hf O O Hf O O Hf O O O O O Hf Hf Hf O O O O O O Hf O Hf O O O Hf O Hf O Hf Hf Hf O O Hf O O O O O O Hf O O O O O O O O Hf O O O Hf Hf O O Hf Hf O O Ga Yb Yb O Yb Ga O O O O Ga O O O Yb O O O O Ga", "tags": "01110010100100101010101110010100001011001011010001100111001001001101110112221122112222222111111122212222122211122111112121111222112112212122211111111111111111111111", "positions_angstrom": [[5.513, 0.102, 5.61], [9.73, 0.736, 9.946], [9.054, 8.693, 11.83], [6.045, 7.022, 10.544], [1.048, 9.253, 6.374], [4.401, 6.578, 8.499], [4.322, 3.362, 9.735], [0.268, 1.223, 5.569], [4.471, 1.869, 10.487], [9.171, 1.807, 7.556], [7.974, 6.078, 5.441], [1.512, 2.516, 12.857], [6.774, 4.021, 6.42], [9.333, 6.546, 8.183], [9.038, 3.48, 11.982], [2.059, 8.61, 8.688], [7.976, 6.253, 12.043], [5.366, 3.629, 8.501], [9.35, 6.807, 9.802], [2.837, 3.448, 9.061], [5.053, 7.701, 9.456], [8.251, 4.642, 6.22], [2.58, 6.001, 12.46], [2.609, 2.334, 15.886], [1.016, 3.908, 13.536], [6.03, 10.327, 8.625], [4.247, 4.987, 6.457], [6.484, 0.271, 10.102], [10.263, 1.562, 8.708], [2.407, 8.914, 10.214], [8.074, 7.434, 7.628], [4.642, 2.486, 6.202], [9.298, 1.867, 5.935], [9.106, 3.44, 5.498], [8.481, 0.777, 12.394], [2.879, 0.58, 6.11], [5.673, 1.122, 11.227], [1.42, 6.265, 11.393], [4.71, 0.629, 8.084], [7.489, 8.835, 5.514], [3.641, 4.947, 14.639], [4.408, 0.924, 6.494], [1.44, 7.807, 10.996], [2.81, 6.215, 14.037], [7.22, 0.104, 7.571], [3.571, 1.631, 14.779], [5.75, 8.758, 8.387], [9.016, 5.047, 7.609], [2.831, 7.26, 6.553], [1.636, 2.798, 11.275], [1.967, 10.268, 10.868], [1.318, 0.357, 6.49], [1.547, 7.996, 7.28], [1.485, 3.613, 9.903], [10.406, 6.243, 12.145], [1.343, 5.212, 10.216], [7.268, 7.373, 6.195], [4.265, 6.544, 6.877], [5.581, 0.089, 12.463], [5.257, 3.793, 6.888], [1.049, 0.831, 8.027], [6.427, 6.765, 12.107], [5.643, 7.14, 6.234], [7.098, 10.354, 5.959], [4.487, 4.329, 10.998], [3.977, 8.5, 10.387], [0.276, 7.023, 7.563], [8.062, 2.342, 12.524], [7.804, 2.695, 14.109], [0.212, 3.08, 9.123], [8.124, 0.929, 5.297], [9.149, 7.137, 11.368], [1.285, 4.682, 17.344], [1.015, 1.762, 22.813], [1.015, 7.017, 22.811], [6.268, 2.915, 23.234], [0.634, 7.17, 17.879], [2.924, 3.274, 17.55], [9.769, 8.166, 23.236], [9.766, 9.602, 21.707], [2.712, 8.559, 18.045], [7.014, 10.211, 14.627], [2.76, 8.164, 23.237], [8.015, 7.018, 22.816], [8.014, 0.512, 21.226], [4.514, 0.512, 21.224], [2.765, 4.351, 21.714], [6.266, 8.166, 23.243], [9.766, 5.724, 23.184], [4.678, 2.069, 17.536], [5.988, 7.859, 16.011], [3.785, 6.952, 17.292], [4.978, 6.115, 15.787], [10.622, 6.061, 16.084], [8.131, 0.691, 19.134], [6.436, 1.837, 19.213], [8.018, 3.239, 21.419], [4.515, 5.764, 21.229], [1.018, 5.755, 21.231], [9.776, 5.046, 19.594], [1.017, 3.229, 21.422], [4.514, 7.014, 22.815], [6.262, 0.474, 23.181], [2.764, 9.599, 21.706], [2.7, 7.128, 19.498], [1.015, 8.479, 21.413], [2.768, 5.722, 23.185], [6.267, 4.355, 21.71], [8.345, 7.53, 18.302], [4.547, 0.663, 19.04], [9.637, 1.83, 18.891], [6.265, 9.603, 21.712], [9.769, 4.353, 21.713], [7.914, 5.793, 19.127], [6.267, 9.805, 19.557], [9.701, 9.732, 19.56], [6.237, 3.324, 17.866], [1.099, 9.699, 17.529], [2.763, 2.911, 23.242], [3.632, 0.05, 14.863], [4.516, 3.237, 21.425], [4.521, 9.592, 17.707], [6.282, 4.687, 15.582], [4.344, 5.943, 19.108], [6.222, 4.56, 19.573], [9.764, 0.472, 23.18], [4.516, 8.486, 21.426], [1.014, 0.505, 21.228], [7.43, 2.31, 16.58], [6.04, 6.991, 18.929], [8.014, 5.765, 21.232], [4.552, 4.614, 17.509], [6.472, 8.614, 17.822], [9.766, 2.914, 23.239], [6.263, 5.724, 23.184], [2.844, 9.846, 19.6], [8.015, 1.768, 22.809], [1.132, 5.684, 19.144], [8.014, 8.486, 21.425], [2.764, 0.47, 23.178], [4.514, 1.764, 22.81], [9.748, 8.78, 17.521], [2.802, 4.511, 19.535], [3.845, 7.402, 14.441], [9.899, 4.58, 13.134], [10.526, 10.463, 11.653], [4.839, 3.855, 12.979], [5.648, 5.766, 13.061], [0.894, 0.71, 19.107], [7.462, 9.776, 12.764], [9.666, 7.751, 15.87], [9.369, 4.929, 14.921], [8.018, 9.956, 17.466], [0.636, 1.235, 13.169], [6.762, 1.435, 15.089], [3.093, 2.328, 13.342], [5.12, 2.222, 14.693], [6.452, 8.209, 12.879], [5.061, 9.168, 14.301], [7.976, 4.637, 17.545], [2.675, 1.851, 18.899], [6.536, 2.432, 11.869], [1.429, 6.518, 14.799], [7.953, 3.971, 15.64]]}, "run_times": ["melt and quench of 2 cells with the learned potential PET-MAD, 64 runs (164 atoms): 2,583 to 5,877 s each on 4 vCPUs (AMD EPYC, Intel Xeon).", "r²SCAN relaxation in VASP, 128 runs (164 atoms): 961 to 6,635 s each on 16 vCPUs (AMD EPYC, Intel Xeon).", "HSE06 single point in VASP, 4 runs (164 atoms): 1,147 to 1,885 s each on 16 vCPUs (AMD EPYC, Intel Xeon)."]}